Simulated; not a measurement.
{"formula": "C8H6F3N5O2", "space_group": "P-1", "property": "band gap", "method": {"name": "HSE06, without phonons or spin–orbit coupling, but for the values that name the coupling", "program": "dft", "known_error": "In our tests on crystals of molecules or rare-gas atoms, HSE06's gap was 2 to 4.6 eV narrower than our G₀W₀'s and 3.8 narrower than one measured band gap, though 0.3 above one edge of absorption."}, "notes": ["Coordinates of k are in the reciprocal axes of the conventional cell."], "values": {"band_gap_eV": 4.33, "gap_type": "indirect", "valence_top_at": "zone-boundary point k = (0.5, −0.5, 0)", "conduction_bottom_at": "zone-boundary point k = (0, 0.5, −0.5)", "least_direct_gap_eV": 4.57, "least_direct_gap_at": "zone-boundary point k = (0.5, −0.5, 0)", "band_gap_with_spin_orbit_eV": 4.33}, "structure": {"cell": {"a": 4.588, "b": 9.172, "c": 11.75, "alpha": 92.4, "beta": 100.97, "gamma": 93.25}, "sites": [["C", "2i", 0.0133, 0.3325, 0.1576], ["C", "2i", 0.09, 0.1897, 0.3249], ["C", "2i", 0.1811, 0.3045, 0.2649], ["C", "2i", 0.2421, 0.7567, 0.8889], ["C", "2i", 0.3539, 0.6921, 0.4097], ["C", "2i", 0.3233, 0.8707, 0.8249], ["C", "2i", 0.4426, 0.8333, 0.3531], ["C", "2i", 0.4263, 0.7293, 0.9998], ["H", "2i", 0.079, 0.4238, 0.1101], ["H", "2i", 0.0306, 0.2261, 0.8013], ["H", "2i", 0.2019, 0.1608, 0.4099], ["H", "2i", 0.2269, 0.9787, 0.6716], ["H", "2i", 0.379, 0.3726, 0.3024], ["H", "2i", 0.5189, 0.9444, 0.8529], ["O", "2i", 0.2728, 0.8696, 0.2644], ["O", "2i", 0.3171, 0.1034, 0.5955], ["N", "2i", 0.1582, 0.8927, 0.7214], ["N", "2i", 0.2294, 0.2616, 0.8589], ["N", "2i", 0.3185, 0.1944, 0.955], ["N", "2i", 0.3668, 0.6207, 0.0678], ["N", "2i", 0.4118, 0.3719, 0.8428], ["F", "2i", 0.1203, 0.6153, 0.3446], ["F", "2i", 0.2814, 0.7254, 0.5136], ["F", "2i", 0.419, 0.3951, 0.5706]], "relaxed_in": "r²SCAN+rVV10", "starting_structure": "a measured one from the Crystallography Open Database"}, "ground_state": {"method": "r²SCAN+rVV10", "program": "dft", "energy_above_hull_meV_per_atom": 286, "band_gap_eV": 3.55, "magnetic_order": "none"}, "notes_on_the_results": {"notes": ["Spin–orbit coupling doesn't change the gap in r²SCAN on this structure, and so is taken not to change HSE06's.", "The remaining notes are on the crystal's structure and ground state.", "Its volume ends 10% smaller than in the measured structure from which it began. The calculation leaves out thermal and zero-point expansion."]}, "run_times": {"this_property": ["HSE06 single point with band energies (48 atoms, 12 k-points, bands at 4 k-points): 23 s on 16 vCPUs (AMD EPYC).", "r²SCAN single point, 2 runs (48 atoms): 6 s (20 k-points) and 16 s (84 k-points) on 16 vCPUs (AMD EPYC).", "r²SCAN single point with band energies, 3 runs (48 atoms, 20 k-points): from 6 s (bands at 15 k-points) to 25 s (bands at 99 k-points) on 16 vCPUs (AMD EPYC), summing to 51 s.", "r²SCAN+SOC single point with band energies (48 atoms, 20 k-points, with a search for the band edges over many further k-points): 25 s on 16 vCPUs (AMD EPYC).", "Together these used 32 vCPU-minutes.", "Of these, the runs added for a study of the band edges with spin–orbit coupling (methods run: r²SCAN, r²SCAN+SOC) used 26 vCPU-minutes.", "A calculation may also rest on runs that weren't added for it."]}}